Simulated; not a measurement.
{"formula": "VN", "space_group": "Fm-3m", "property": "the elastic constants, and the bulk, shear and Young's moduli", "method": {"name": "small strains, starting from the crystal as relaxed in BEEF-vdW", "program": "VASP 6.6.1", "run_in": "BEEF-vdW", "as_run": ["VASP strained the relaxed crystal, in BEEF-vdW."], "in_general": "The cell is strained slightly along each independent direction, its atoms are relaxed, and the elastic constants are read from the stresses, in the ground state's own method and magnetic order. The moduli are Hill's means for a dense polycrystal at 0 K. They say how a perfect crystal gives at first, and nothing of when it yields or breaks. Our DFT code, VASP or ABINIT gives the forces and stresses, and our own scripts fit the constants to them. Outside our DFT code they also relax the atoms, and they correct VASP's stress for its cutoff."}, "notes": ["VASP strained the relaxed crystal, in BEEF-vdW."], "values": {"bulk_modulus_in_GPa": 270, "shear_modulus_in_GPa": 145, "Young's_modulus_in_GPa": 369}, "structure": {"cell": {"a": 4.136}, "sites": [["V", "4a", 0, 0, 0], ["N", "4b", 0.5, 0.5, 0.5]], "relaxed_in": "BEEF-vdW", "starting_structure": "a measured one from the Crystallography Open Database"}, "notes_on_the_results": {"notes": ["Elastic constants in GPa (atoms relaxed under strains of about 2%, averaged over magnetic domains): C₁₁ = 527, C₁₂ = 142, C₄₄ = 120.", "A polycrystal, by Hill's mean: bulk modulus 270 GPa, shear modulus 145 GPa, Young's modulus 369 GPa, Poisson's ratio 0.27."]}, "run_times": {"this_calculation": ["The learned potential PET-OMat, finite-difference Hessian to precondition DFT's relaxation, 6 runs (4 atoms): 1 s each on 4 vCPUs (AMD EPYC), summing to 6 s.", "VASP, BEEF-vdW relaxation in a fixed cell for the elastic constants, 6 runs (4 atoms, 11,250 k-points, spin-polarised, 1 step): 6.0 to 30 min each on 16 vCPUs, summing to 1.7 h.", "Together these used 27 vCPU-hours."]}}